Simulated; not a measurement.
{"series": "Guests making the same hops into vacancies of amorphous Ru₅₀Zr₅₀: hop 2, between sites of Ru", "what_changes": "the guest", "about": "These values are gathered from the members' own records, and the series may have further members that aren't given here. A pair of members is compared in the methods that have both. The methods disagree on it if two put it in opposite orders, each by more than any stated margin, and it's otherwise too close to tell if one is within that margin. Signs are counted likewise. A percentage is null where the mean size is within the margin. Agreement between methods doesn't show that they're right.", "quantities": [{"quantity": "the energy of putting the guest on that site, against both elements, in eV", "methods_and_checks": ["Plane-wave PAW DFT, on paths that a learned potential proposed, in cells of 100 to 120 atoms that learned potentials quenched. The other methods are single points on them, and PBEsol's and RPBE's are scaled to their own volumes. This missed its check. In 14 cases in glasses of metals alone, changes between guests in the main method's mean activation over the host's own atom were set against those in measured activation energies of diffusion (Hahn et al., 1987; Dörner and Mehrer, 1991; Sharma et al., 1994; Faupel et al., 2003). They were off by a mean of 0.28 eV, or 99% of their measured size, and 3 of the 6 over 0.3 eV had the right sign. No barrier, binding, substitution energy or vacancy's energy was checked by itself. Sites differ, and one guest's barriers in one host scatter by a median 60% of their mean."], "members": [{"member": "Li", "r²SCAN": 0.92, "PBEsol": 0.84, "RPBE": 0.84}, {"member": "Be", "r²SCAN": 0.35, "PBEsol": 0.32, "RPBE": 0.33}, {"member": "B", "r²SCAN": 0.16, "PBEsol": 0.08, "RPBE": 0.2}, {"member": "Na", "r²SCAN": 2.37, "PBEsol": 2.37, "RPBE": 2.38}, {"member": "Mg", "r²SCAN": 1.03, "PBEsol": 0.95, "RPBE": 0.95}, {"member": "Al", "r²SCAN": -0.24, "PBEsol": -0.26, "RPBE": -0.23}, {"member": "Si", "r²SCAN": -1.0, "PBEsol": -1.15, "RPBE": -0.92}, {"member": "P", "r²SCAN": -1.83, "PBEsol": -1.82, "RPBE": -1.49}, {"member": "K", "r²SCAN": 4.29, "PBEsol": 4.17, "RPBE": 4.45}, {"member": "Ti", "r²SCAN": 0.89, "PBEsol": 0.76, "RPBE": 0.8}, {"member": "V", "r²SCAN": 1.13, "PBEsol": 1.23, "RPBE": 1.17}, {"member": "Cr"}, {"member": "Mn"}, {"member": "Fe"}, {"member": "Co"}, {"member": "Ni"}, {"member": "Cu", "r²SCAN": 0.25, "PBEsol": 0.18, "RPBE": 0.23}, {"member": "Zn", "r²SCAN": 0.06, "PBEsol": 0.02, "RPBE": 0.12}, {"member": "Ga", "r²SCAN": -0.5, "PBEsol": -0.55, "RPBE": -0.36}, {"member": "Ge", "r²SCAN": -0.83, "PBEsol": -0.94, "RPBE": -0.67}, {"member": "Y", "r²SCAN": 1.67, "PBEsol": 1.52, "RPBE": 1.63}, {"member": "Zr", "r²SCAN": 1.22, "PBEsol": 1.1, "RPBE": 1.16}, {"member": "Nb", "r²SCAN": 1.6, "PBEsol": 1.42, "RPBE": 1.43}, {"member": "Mo", "r²SCAN": 1.68, "PBEsol": 1.48, "RPBE": 1.5}, {"member": "Rh", "r²SCAN": -0.82, "PBEsol": -0.81, "RPBE": -0.77}, {"member": "Pd", "r²SCAN": -0.65, "PBEsol": -0.74, "RPBE": -0.64}, {"member": "Ag", "r²SCAN": 0.68, "PBEsol": 0.5, "RPBE": 0.66}, {"member": "In", "r²SCAN": 0.36, "PBEsol": 0.33, "RPBE": 0.57}, {"member": "Sn", "r²SCAN": -0.1, "PBEsol": -0.12, "RPBE": 0.07}, {"member": "Sb", "r²SCAN": -0.38, "PBEsol": -0.43, "RPBE": -0.19}, {"member": "La", "r²SCAN": 1.96, "PBEsol": 1.78, "RPBE": 1.96}, {"member": "Hf", "r²SCAN": 1.29, "PBEsol": 1.11, "RPBE": 1.18}, {"member": "W", "r²SCAN": 2.12, "PBEsol": 1.86, "RPBE": 1.86}, {"member": "Re", "r²SCAN": 1.35, "PBEsol": 1.24, "RPBE": 1.26}, {"member": "Ir", "r²SCAN": -0.95, "PBEsol": -0.86, "RPBE": -0.87}, {"member": "Pt", "r²SCAN": -1.48, "PBEsol": -1.39, "RPBE": -1.35}, {"member": "Au", "r²SCAN": -0.45, "PBEsol": -0.5, "RPBE": -0.36}, {"member": "Bi", "r²SCAN": 0.7, "PBEsol": 0.6, "RPBE": 0.87}]}, {"quantity": "the guest's binding to the vacancy, positive where they attract, in eV", "methods_and_checks": ["Plane-wave PAW DFT, on paths that a learned potential proposed, in cells of 100 to 120 atoms that learned potentials quenched. The other methods are single points on them, and PBEsol's and RPBE's are scaled to their own volumes. This missed its check. In 14 cases in glasses of metals alone, changes between guests in the main method's mean activation over the host's own atom were set against those in measured activation energies of diffusion (Hahn et al., 1987; Dörner and Mehrer, 1991; Sharma et al., 1994; Faupel et al., 2003). They were off by a mean of 0.28 eV, or 99% of their measured size, and 3 of the 6 over 0.3 eV had the right sign. No barrier, binding, substitution energy or vacancy's energy was checked by itself. Sites differ, and one guest's barriers in one host scatter by a median 60% of their mean."], "members": [{"member": "Li", "note": "Its record lists a doubt.", "r²SCAN": -0.07, "PBEsol": -0.1, "RPBE": -0.08}, {"member": "Be", "r²SCAN": -0.4, "PBEsol": -0.39, "RPBE": -0.39}, {"member": "B", "r²SCAN": -0.36, "PBEsol": -0.38, "RPBE": -0.38}, {"member": "Na", "r²SCAN": 0.51, "PBEsol": 0.45, "RPBE": 0.5}, {"member": "Mg", "note": "Its record lists a doubt.", "r²SCAN": -0.07, "PBEsol": -0.1, "RPBE": -0.08}, {"member": "Al", "r²SCAN": -0.31, "PBEsol": -0.32, "RPBE": -0.3}, {"member": "Si", "r²SCAN": -0.18, "PBEsol": -0.19, "RPBE": -0.17}, {"member": "P", "r²SCAN": 0.07, "PBEsol": 0.11, "RPBE": 0.1}, {"member": "K", "r²SCAN": 1.3, "PBEsol": 1.17, "RPBE": 1.24}, {"member": "Ti", "note": "Its record lists a doubt.", "r²SCAN": -0.61, "PBEsol": -0.76, "RPBE": -0.64}, {"member": "V", "note": "Its record lists a doubt.", "r²SCAN": -0.36, "PBEsol": -0.63, "RPBE": -0.5}, {"member": "Cr"}, {"member": "Mn"}, {"member": "Fe"}, {"member": "Co"}, {"member": "Ni"}, {"member": "Cu", "r²SCAN": -0.16, "PBEsol": -0.14, "RPBE": -0.12}, {"member": "Zn", "r²SCAN": -0.15, "PBEsol": -0.14, "RPBE": -0.12}, {"member": "Ga", "r²SCAN": -0.1, "PBEsol": -0.11, "RPBE": -0.1}, {"member": "Ge", "r²SCAN": 0.05, "PBEsol": 0.01, "RPBE": 0.03}, {"member": "Y", "note": "The guest's places with and without the vacancy are 1.0 Å apart, so the difference between two sites might count as binding."}, {"member": "Zr", "note": "The guest's places with and without the vacancy are 1.0 Å apart, so the difference between two sites might count as binding."}, {"member": "Nb", "r²SCAN": -0.43, "PBEsol": -0.62, "RPBE": -0.53}, {"member": "Mo", "r²SCAN": -0.24, "PBEsol": -0.22, "RPBE": -0.24}, {"member": "Rh", "r²SCAN": 0.01, "PBEsol": 0.0, "RPBE": 0.01}, {"member": "Pd", "r²SCAN": 0.06, "RPBE": 0.06}, {"member": "Ag", "r²SCAN": 0.11, "PBEsol": 0.08, "RPBE": 0.12}, {"member": "In", "r²SCAN": 0.06, "PBEsol": 0.02, "RPBE": 0.05}, {"member": "Sn", "r²SCAN": 0.16, "PBEsol": 0.11, "RPBE": 0.12}, {"member": "Sb", "r²SCAN": 0.3, "PBEsol": 0.23, "RPBE": 0.26}, {"member": "La", "r²SCAN": 0.52, "PBEsol": 0.41, "RPBE": 0.49}, {"member": "Hf", "r²SCAN": -0.33, "PBEsol": -0.48, "RPBE": -0.38}, {"member": "W", "r²SCAN": -0.43, "PBEsol": -0.38, "RPBE": -0.44}, {"member": "Re", "r²SCAN": 0.05}, {"member": "Ir", "r²SCAN": 0.07, "PBEsol": 0.06, "RPBE": 0.06}, {"member": "Pt", "r²SCAN": 0.1, "PBEsol": 0.08, "RPBE": 0.09}, {"member": "Au", "r²SCAN": 0.17, "PBEsol": 0.14, "RPBE": 0.17}, {"member": "Bi", "r²SCAN": 0.47, "PBEsol": 0.4, "RPBE": 0.42}]}, {"quantity": "the hop's barrier, in eV", "methods_and_checks": ["Plane-wave PAW DFT, on paths that a learned potential proposed, in cells of 100 to 120 atoms that learned potentials quenched. The other methods are single points on them, and PBEsol's and RPBE's are scaled to their own volumes. This missed its check. In 14 cases in glasses of metals alone, changes between guests in the main method's mean activation over the host's own atom were set against those in measured activation energies of diffusion (Hahn et al., 1987; Dörner and Mehrer, 1991; Sharma et al., 1994; Faupel et al., 2003). They were off by a mean of 0.28 eV, or 99% of their measured size, and 3 of the 6 over 0.3 eV had the right sign. No barrier, binding, substitution energy or vacancy's energy was checked by itself. Sites differ, and one guest's barriers in one host scatter by a median 60% of their mean."], "members": [{"member": "Li", "note": "Its record lists a doubt.", "r²SCAN": 0.44, "PBEsol": 0.43, "RPBE": 0.42}, {"member": "Be", "r²SCAN": 1.26, "PBEsol": 1.16, "RPBE": 1.13}, {"member": "B", "r²SCAN": 1.18, "PBEsol": 1.13, "RPBE": 1.03}, {"member": "Na", "note": "From both sites the guest relaxed to within 1 Å of one place, so it makes no hop between them."}, {"member": "Mg", "note": "Its record lists a doubt.", "r²SCAN": 0.65, "PBEsol": 0.57, "RPBE": 0.57}, {"member": "Al", "r²SCAN": 1.15, "PBEsol": 1.1, "RPBE": 1.07}, {"member": "Si", "r²SCAN": 1.61, "PBEsol": 1.54, "RPBE": 1.45}, {"member": "P", "r²SCAN": 0.95, "PBEsol": 1.01, "RPBE": 0.85}, {"member": "K", "note": "From both sites the guest relaxed to within 1 Å of one place, so it makes no hop between them."}, {"member": "Ti", "note": "Its record lists a doubt.", "r²SCAN": 1.0, "PBEsol": 0.73, "RPBE": 0.86}, {"member": "V", "note": "Its record lists a doubt.", "r²SCAN": 0.75, "PBEsol": 0.79, "RPBE": 0.72}, {"member": "Cr"}, {"member": "Mn"}, {"member": "Fe"}, {"member": "Co"}, {"member": "Ni"}, {"member": "Cu", "r²SCAN": 0.86, "PBEsol": 0.84, "RPBE": 0.76}, {"member": "Zn", "r²SCAN": 0.92, "PBEsol": 0.89, "RPBE": 0.79}, {"member": "Ga", "r²SCAN": 1.2, "PBEsol": 1.15, "RPBE": 1.05}, {"member": "Ge", "r²SCAN": 1.4, "PBEsol": 1.32, "RPBE": 1.23}, {"member": "Y", "note": "From both sites the guest relaxed to within 1 Å of one place, so it makes no hop between them."}, {"member": "Zr", "note": "From both sites the guest relaxed to within 1 Å of one place, so it makes no hop between them."}, {"member": "Nb", "r²SCAN": 0.9, "PBEsol": 0.75, "RPBE": 0.8}, {"member": "Mo", "r²SCAN": 0.86, "PBEsol": 0.9, "RPBE": 0.84}, {"member": "Ru", "r²SCAN": 1.02, "PBEsol": 1.01, "RPBE": 0.95}, {"member": "Rh", "r²SCAN": 0.91, "PBEsol": 0.91, "RPBE": 0.84}, {"member": "Pd", "r²SCAN": 0.77, "PBEsol": 0.79, "RPBE": 0.7}, {"member": "Ag", "r²SCAN": 0.63, "PBEsol": 0.67, "RPBE": 0.56}, {"member": "In", "r²SCAN": 0.83, "PBEsol": 0.82, "RPBE": 0.74}, {"member": "Sn", "r²SCAN": 0.99, "PBEsol": 0.92, "RPBE": 0.86}, {"member": "Sb", "r²SCAN": 1.17, "PBEsol": 1.1, "RPBE": 1.02}, {"member": "La", "note": "From both sites the guest relaxed to within 1 Å of one place, so it makes no hop between them."}, {"member": "Hf", "r²SCAN": 1.16, "PBEsol": 0.92, "RPBE": 1.03}, {"member": "W", "r²SCAN": 0.94, "PBEsol": 0.93, "RPBE": 0.9}, {"member": "Re", "r²SCAN": 1.1, "PBEsol": 1.09, "RPBE": 1.05}, {"member": "Ir", "r²SCAN": 1.14, "PBEsol": 1.07, "RPBE": 1.03}, {"member": "Pt", "r²SCAN": 0.99, "PBEsol": 0.94, "RPBE": 0.87}, {"member": "Au", "r²SCAN": 0.8, "PBEsol": 0.81, "RPBE": 0.7}, {"member": "Bi", "r²SCAN": 0.92, "PBEsol": 0.83, "RPBE": 0.76}]}, {"quantity": "the energy of forming the vacancy beside the guest and making the hop, over that for the host's own atom, in eV", "methods_and_checks": ["Plane-wave PAW DFT, on paths that a learned potential proposed, in cells of 100 to 120 atoms that learned potentials quenched. The other methods are single points on them, and PBEsol's and RPBE's are scaled to their own volumes. This missed its check. In 14 cases in glasses of metals alone, changes between guests in the main method's mean activation over the host's own atom were set against those in measured activation energies of diffusion (Hahn et al., 1987; Dörner and Mehrer, 1991; Sharma et al., 1994; Faupel et al., 2003). They were off by a mean of 0.28 eV, or 99% of their measured size, and 3 of the 6 over 0.3 eV had the right sign. No barrier, binding, substitution energy or vacancy's energy was checked by itself. Sites differ, and one guest's barriers in one host scatter by a median 60% of their mean."], "members": [{"member": "Li", "note": "Its record lists a doubt.", "r²SCAN": -0.51, "PBEsol": -0.48, "RPBE": -0.46}, {"member": "Be", "r²SCAN": 0.65, "PBEsol": 0.54, "RPBE": 0.57}, {"member": "B", "r²SCAN": 0.52, "PBEsol": 0.49, "RPBE": 0.45}, {"member": "Na", "note": "From both sites the guest relaxed to within 1 Å of one place, so it makes no hop between them."}, {"member": "Mg", "note": "Its record lists a doubt.", "r²SCAN": -0.3, "PBEsol": -0.35, "RPBE": -0.3}, {"member": "Al", "r²SCAN": 0.44, "PBEsol": 0.4, "RPBE": 0.42}, {"member": "Si", "r²SCAN": 0.77, "PBEsol": 0.71, "RPBE": 0.67}, {"member": "P", "r²SCAN": -0.14, "PBEsol": -0.11, "RPBE": -0.2}, {"member": "K", "note": "From both sites the guest relaxed to within 1 Å of one place, so it makes no hop between them."}, {"member": "Ti", "note": "Its record lists a doubt.", "r²SCAN": 0.6, "PBEsol": 0.47, "RPBE": 0.54}, {"member": "V", "note": "Its record lists a doubt.", "r²SCAN": 0.1, "PBEsol": 0.4, "RPBE": 0.26}, {"member": "Cr"}, {"member": "Mn"}, {"member": "Fe"}, {"member": "Co"}, {"member": "Ni"}, {"member": "Cu", "r²SCAN": 0.0, "PBEsol": -0.03, "RPBE": -0.07}, {"member": "Zn", "r²SCAN": 0.05, "PBEsol": 0.01}, {"member": "Ga", "r²SCAN": 0.28, "PBEsol": 0.25, "RPBE": 0.2}, {"member": "Ge", "r²SCAN": 0.33, "PBEsol": 0.3, "RPBE": 0.24}, {"member": "Y", "note": "From both sites the guest relaxed to within 1 Å of one place, so it makes no hop between them."}, {"member": "Zr", "note": "From both sites the guest relaxed to within 1 Å of one place, so it makes no hop between them."}, {"member": "Nb", "r²SCAN": 0.32, "PBEsol": 0.35, "RPBE": 0.38}, {"member": "Mo", "r²SCAN": 0.08, "PBEsol": 0.11, "RPBE": 0.13}, {"member": "Rh", "r²SCAN": -0.12, "PBEsol": -0.11, "RPBE": -0.13}, {"member": "Pd", "r²SCAN": -0.3, "PBEsol": -0.26, "RPBE": -0.31}, {"member": "Ag", "r²SCAN": -0.5, "PBEsol": -0.42, "RPBE": -0.51}, {"member": "In", "r²SCAN": -0.25, "PBEsol": -0.22, "RPBE": -0.26}, {"member": "Sn", "r²SCAN": -0.18, "PBEsol": -0.2, "RPBE": -0.22}, {"member": "Sb", "r²SCAN": -0.15, "PBEsol": -0.14, "RPBE": -0.19}, {"member": "La", "note": "From both sites the guest relaxed to within 1 Å of one place, so it makes no hop between them."}, {"member": "Hf", "r²SCAN": 0.47, "PBEsol": 0.38, "RPBE": 0.45}, {"member": "W", "r²SCAN": 0.35, "PBEsol": 0.3, "RPBE": 0.39}, {"member": "Re", "r²SCAN": 0.03, "PBEsol": 0.03, "RPBE": 0.05}, {"member": "Ir", "r²SCAN": 0.05, "PBEsol": 0.0, "RPBE": 0.01}, {"member": "Pt", "r²SCAN": -0.13, "PBEsol": -0.15, "RPBE": -0.18}, {"member": "Au", "r²SCAN": -0.39, "PBEsol": -0.35, "RPBE": -0.42}, {"member": "Bi", "r²SCAN": -0.56, "PBEsol": -0.58, "RPBE": -0.61}]}]}